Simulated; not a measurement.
{"material": "amorphous ZrSiO₄", "defect": "Nb in place of Zr", "method": "These results are calculated by density functional theory, in the hybrid HSE06 unless a key names another functional. The film is modelled by 6 periodic cells, with no surface, which were chosen from 8 for a low energy, a wide gap and few dangling bonds. First the learned potential PET-MAD-S 1.6 quenched them from the melt at about 70 K/ps, with springs to keep hot anions from pairing. r²SCAN then aged each by keeping whichever of over 100 local disturbances lowered it, and r²SCAN+rVV10 relaxed it to zero stress. Plain r²SCAN then relaxed its atoms once more. Each site is a random Zr atom of a cell. The film only relaxes about the defect, and isn't melted or annealed with it, so an impurity that was there during growth may be bonded otherwise. Our plane-wave PAW DFT code relaxed each charge at fixed volume and spin, first in r²SCAN (500 eV) from distorted starts and from the neighbouring charges' structures, and then in HSE06 (450 eV) from the best of those, at Γ. Spin–orbit coupling and zero-point motion are left out. Charged cells have Kumagai and Oba's correction, and vertical levels that of Gake et al., both in our own code, with the film's dielectric constants from perturbation theory in r²SCAN, at Γ in one to three of its cells.", "known_error": "In our tests, mostly on vacancies, H and main-group guests in oxides and nitrides, a site's thermodynamic level in HSE06 moved by 0.05 eV in VASP at the same structures (root mean square), by 0.2 in a cell four times as large, and by 0.2 with 60% more starts, which moved a mean of six sites by 0.1. Most hardly moved, and a few by 1 eV or more. Those starts moved HSE06's vertical levels by 0.4 eV, and formation energies in both HSE06 and r²SCAN by 0.2, apart from two sites in Si₃N₄. Where we compared them, HSE06's gaps of such cells lay from about 1.5 eV under measured ones (SiO₂ and AlN) to about 1 over (Nb₂O₅), so whether a level near an edge is in a real film's gap isn't settled.", "check_against_measurements": "In HSE06, eleven vertical levels in amorphous oxides were 0.9 eV from measured absorption, photoemission and detrapping energies (root mean square), which misses our bar of 0.6, though an absorption also has the attraction that these leave out. The error in a change was 1.2 eV, against 2.1 for predicting none. HSE06's thermodynamic levels in two silicate glasses failed against redox potentials in melts: under 80% of pairs were in order, and changes were worse than predicting none. A melt compensates each charge and these cells don't, and the errors follow the defect's charge, by about 1 eV for each unit.", "definitions": "A level is the Fermi level at which two relaxed charges are equal in energy, whatever barrier lies between them. A vertical level keeps the atoms of its first charge, and has no attraction between electron and hole. Each method's edges are its own highest filled and lowest empty levels of the same cell with nothing added. They can be tail states, and they and the film's own traps can lie on the miscoordinated atoms that a fast quench leaves. U is the level at which a charge gains an electron less that at which it loses one. It is given only at sites where every carrier is on or beside the defect, and the spin on the Nb changes in both steps with no bond between anions made or broken, so its mean needn't be the difference of the mean levels. A carrier counts as spread if under about half of it lies in a sphere of 15 atoms' volume. So small a cell can't hold a shallow, hydrogen-like state. A state with no unpaired electron is spin-restricted. Each method has its own state of each charge, which is the lowest that it found, except that one with a spread carrier has to be 0.7 eV lower to count, and one with a carrier trapped elsewhere 0.5 eV. Charges that weren't tried can be lower, as the film itself can trap further carriers. A bond is any contact within 0.45 Å of the covalent radii's sum that no third atom bridges at over 80°. Formation energies have the Fermi level at the method's own valence edge, and exchange atoms with bcc Nb and ω-Zr. They leave out what the glass itself gained, where undoing the defect shows a gain. If the Nb held all the change, its formal valence would be the charge plus 4. An atom's spin or share is that in its Voronoi cell.", "charges_tried": ["+1", "0", "−1"], "site": "1 of 6", "place_angstrom": [5.95, 7.39, 5.97], "bonds_of_the_Zr_that_was_there_in_r2scan": "O at 1.93, O at 2.02, O at 2.13, O at 2.14, O at 2.36, O at 2.37, O at 2.64 Å", "the_host_cells_atoms_by_number_of_bonds_in_r2scan": {"O": {"2": 33, "3": 36, "4": 3}, "Si": {"4": 18}, "Zr": {"5": 2, "6": 8, "7": 8}}, "structure_before_relaxing_made_from_the_r2scan_host": {"lattice_angstrom": [[11.084, 0.265, -0.068], [0.266, 10.973, -0.042], [-0.077, -0.032, 11.637]], "positions_angstrom": {"O1": [9.82, 7.13, 3.69], "O2": [6.81, 10.39, -0.11], "O3": [0.65, 6.3, 7.88], "O4": [3.04, 5.74, 3.39], "O5": [5.1, 5.88, 1.93], "O6": [3.77, 9.4, 2.96], "O7": [9.84, 10.8, 1.28], "O8": [6.15, 8.23, 4.03], "O9": [10.54, 1.87, 10.4], "O10": [9.14, 4.56, 3.2], "O11": [3.61, 0.54, 6.44], "O12": [2.41, 5.33, 5.92], "O13": [9.44, 2.36, 5.81], "O14": [3.63, 9.75, 8.67], "O15": [0.62, 1.64, 1.38], "O16": [1.26, 1.11, 7.42], "O17": [5.19, 9.36, 6.3], "O18": [3.4, 1.99, 8.78], "O19": [8.19, 1.02, 10.53], "O20": [6.31, 7.93, 1.06], "O21": [9.7, 0.48, 8.25], "O22": [0.41, 2.14, 4.1], "O23": [9.75, 4.09, 0.67], "O24": [5.47, 8.5, 10.26], "O25": [9.22, 1.44, 3.34], "O26": [6.6, 11.03, 8.93], "O27": [5.15, 2.72, 3.49], "O28": [2.81, 7.47, 1.52], "O29": [5.91, 5.91, 10.99], "O30": [4.7, 3.52, 0.77], "O31": [2.58, 11.62, 3.25], "O32": [2.23, 10.15, 1.15], "O33": [3.21, 5.61, 11.14], "O34": [-0.2, 10.83, 5.17], "O35": [10.44, 7.26, 10.0], "O36": [5.66, 1.77, 10.92], "O37": [8.77, 8.61, 8.5], "O38": [7.02, 0.33, 2.56], "O39": [8.23, 7.01, 6.43], "O40": [6.8, 1.05, 5.56], "O41": [7.72, 5.67, 1.35], "O42": [0.64, 8.27, 0.5], "O43": [2.64, 7.86, 10.18], "O44": [11.5, 5.07, 9.98], "O45": [0.98, 8.96, 3.02], "O46": [5.12, 11.03, 4.19], "O47": [3.79, 7.74, 5.06], "O48": [10.28, 8.83, 6.35], "O49": [7.5, 3.05, 1.66], "O50": [4.28, 0.6, 1.42], "O51": [0.59, 4.91, 3.74], "O52": [8.47, 2.7, 8.61], "O53": [1.67, 10.47, 10.31], "O54": [1.19, 5.09, 0.95], "O55": [7.66, 9.38, 6.22], "O56": [7.71, 4.5, 6.45], "O57": [4.53, 4.56, 9.02], "O58": [5.95, 7.52, 7.99], "O59": [5.62, 3.04, 6.74], "O60": [8.12, 8.2, 10.94], "O61": [3.11, 2.89, 6.31], "O62": [2.38, 3.17, 2.58], "O63": [5.27, 5.6, 5.72], "O64": [3.52, 6.6, 7.83], "O65": [8.94, 9.84, 3.62], "O66": [9.41, 5.48, 8.22], "O67": [10.05, 5.34, 5.6], "O68": [1.21, 8.91, 8.28], "O69": [1.12, 7.1, 4.92], "O70": [1.86, 9.39, 5.95], "O71": [2.33, 3.05, 11.3], "O72": [10.15, 9.88, 10.37], "Si73": [9.38, 8.56, 10.0], "Si74": [1.81, 5.68, 4.46], "Si75": [3.42, 10.78, 2.12], "Si76": [9.24, 1.53, 9.41], "Si77": [8.89, 5.51, 6.68], "Si78": [2.78, 1.64, 7.34], "Si79": [8.79, 8.51, 6.91], "Si80": [10.12, 5.56, 3.99], "Si81": [6.32, 6.26, 0.89], "Si82": [6.64, 0.58, 10.47], "Si83": [10.74, 6.03, 8.91], "Si84": [1.71, 8.65, 1.64], "Si85": [10.19, 1.62, 4.61], "Si86": [8.52, 4.29, 1.71], "Si87": [2.29, 9.29, 9.44], "Si88": [1.38, 1.95, 2.82], "Si89": [8.92, 11.12, 2.53], "Si90": [6.65, 8.75, 11.36], "Zr91": [0.4, 3.31, -0.05], "Zr92": [6.93, 10.21, 4.43], "Zr93": [1.34, 6.52, 11.27], "Zr94": [3.6, 9.84, 5.12], "Zr95": [5.77, 2.05, 1.76], "Zr96": [4.45, 6.58, 9.76], "Zr97": [10.69, 8.82, 4.27], "Zr98": [4.88, 1.88, 5.24], "Zr99": [4.35, 7.42, 3.09], "Zr100": [1.96, 7.36, 6.81], "Zr101": [3.2, 4.63, 1.51], "Zr102": [4.08, 3.05, 10.37], "Zr103": [0.37, 10.51, 7.14], "Zr104": [11.0, 0.06, 11.61], "Zr105": [4.13, 4.61, 6.97], "Zr106": [7.69, 2.56, 6.78], "Zr107": [5.52, 9.49, 8.31], "Nb108": [5.95, 7.39, 5.97]}}, "gap_in_hse06_ev": 5.65, "gap_in_r2scan_ev": 4.43, "levels": [{"charges": "+1/0", "above_valence_edge_in_hse06_ev": 3.99, "below_conduction_edge_in_hse06_ev": 1.66, "above_valence_edge_in_r2scan_ev": 3.21}, {"charges": "0/−1", "above_valence_edge_in_hse06_ev": 4.82, "below_conduction_edge_in_hse06_ev": 0.83, "above_valence_edge_in_r2scan_ev": 3.89}], "vertical_levels": [{"from_charge": "+1", "to_charge": "0", "above_valence_edge_in_hse06_ev": 5.24, "below_conduction_edge_in_hse06_ev": 0.41}, {"from_charge": "0", "to_charge": "+1", "above_valence_edge_in_hse06_ev": 2.67, "below_conduction_edge_in_hse06_ev": 2.99}, {"from_charge": "−1", "to_charge": "0", "above_valence_edge_in_hse06_ev": 3.33, "below_conduction_edge_in_hse06_ev": 2.33}], "u_by_charge_in_hse06_ev": {"0": 0.83}, "gained_by_the_glass_itself_in_r2scan_ev": 0.02, "states_in_hse06": [{"charge": "+1", "unpaired_electrons": 0, "lowest_of_the_charges_tried_at_fermi_levels": "below 3.99 eV", "formation_energy_in_r2scan_ev": -0.32, "correction_included_in_hse06_ev": 0.13, "bonds_of_the_added_Nb": "O at 1.81, O at 1.86, O at 1.96, O at 2.02, O at 2.17, O at 2.50, O at 2.72 Å", "unpaired_electrons_tried_in_either_method": [0], "starts": {"HSE06": 2, "r²SCAN": 7}, "largest_force_ev_per_angstrom": 0.02, "relaxed_positions_of_atoms_that_moved_over_0.15_angstrom": {"O8": [6.22, 8.25, 4.16], "O17": [4.97, 9.32, 6.38], "O24": [5.52, 8.33, 10.15], "O39": [8.22, 7.12, 6.3], "O55": [7.6, 9.53, 6.25], "O57": [4.37, 4.52, 9.05], "O58": [6.19, 7.64, 7.74], "O63": [5.35, 5.78, 5.75], "O64": [3.68, 6.7, 7.84], "O66": [9.43, 5.62, 8.14], "Zr96": [4.32, 6.49, 9.87], "Nb108": [5.79, 7.53, 5.93]}}, {"charge": "0", "unpaired_electrons": 1, "carriers": "on or beside the defect", "lowest_of_the_charges_tried_at_fermi_levels": "above 3.99 eV and below 4.82 eV", "formation_energy_in_r2scan_ev": 2.9, "bonds_of_the_added_Nb": "O at 1.83, O at 1.98, O at 2.11, O at 2.12, O at 2.27, O at 2.41, O at 2.68 Å", "atoms_with_most_spin": [{"atom": "Nb108", "spin": 0.78}], "unpaired_electrons_tried_in_either_method": [1], "starts": {"HSE06": 2, "r²SCAN": 8}, "largest_force_ev_per_angstrom": 0.043}, {"charge": "−1", "unpaired_electrons": 0, "carriers": "on or beside the defect", "lowest_of_the_charges_tried_at_fermi_levels": "above 4.82 eV", "formation_energy_in_r2scan_ev": 6.78, "correction_included_in_hse06_ev": 0.12, "bonds_of_the_added_Nb": "O at 1.84, O at 2.04, O at 2.10, O at 2.16, O at 2.19, O at 2.46 Å", "other_minima": [{"uncorrected_energy_over_this_in_hse06_ev": 0.02, "unpaired_electrons": 2}], "unpaired_electrons_tried_in_either_method": [0, 2], "starts": {"HSE06": 4, "r²SCAN": 14}, "largest_force_ev_per_angstrom": 0.011, "relaxed_positions_of_atoms_that_moved_over_0.15_angstrom": {"O4": [3.08, 5.71, 3.55], "O6": [3.7, 9.31, 3.14], "O11": [3.71, 0.54, 6.58], "O17": [5.45, 9.38, 6.24], "O18": [3.32, 2.58, 8.47], "O26": [6.45, 11.06, 8.93], "O28": [2.69, 7.24, 1.48], "O30": [4.54, 3.52, 0.84], "O32": [2.31, 10.01, 1.2], "O33": [3.21, 5.42, 11.07], "O47": [3.79, 7.78, 5.37], "O50": [4.32, 0.48, 1.53], "O55": [7.92, 9.65, 6.22], "O57": [4.78, 4.61, 9.06], "O58": [5.56, 7.44, 7.97], "O61": [3.1, 2.83, 6.0], "O63": [5.26, 5.49, 5.99], "O64": [3.27, 6.32, 8.01], "O71": [2.2, 2.86, 11.03], "Si78": [2.77, 1.74, 7.2], "Zr94": [3.68, 9.84, 5.26], "Zr99": [4.5, 7.38, 3.36], "Zr101": [3.18, 4.77, 1.62], "Zr102": [4.0, 3.28, 10.44], "Zr105": [4.02, 4.44, 7.14], "Nb108": [5.77, 7.25, 5.83]}}]}